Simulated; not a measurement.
{"formula": "SrSe", "space_group": "Fm-3m", "property": "the elastic constants, and the bulk, shear and Young's moduli, in a hybrid", "method": {"name": "small strains in a hybrid, starting from the crystal as relaxed in PBE0", "program": "dft", "run_in": "PBE0", "as_run": ["The DFT code strained the relaxed crystal in PBE0. Its stresses are corrected for a coarse k-mesh by runs of r²SCAN."], "in_general": "The crystal is strained slightly along each independent direction, in the hybrid that relaxed it and its own magnetic order. Each cell's atoms are relaxed on a coarse k-mesh, and r²SCAN's change of stress on a fine one corrects for that, except in a magnetic or correlated insulator, or where a strain nearly closes r²SCAN's gap. The moduli are Hill's means at 0 K. The DFT code relaxes the crystal and each strained cell's atoms, and gives the stresses. Our own scripts combine them and fit the constants."}, "notes": ["The DFT code strained the relaxed crystal in PBE0. Its stresses are corrected for a coarse k-mesh by runs of r²SCAN."], "values": {"bulk_modulus_in_GPa": 44, "shear_modulus_in_GPa": 29, "Young's_modulus_in_GPa": 72}, "structure": {"cell": {"a": 6.268}, "sites": [["Sr", "4a", 0, 0, 0], ["Se", "4b", 0.5, 0.5, 0.5]], "relaxed_in": "PBE0", "starting_structure": "a measured one from the Crystallography Open Database"}, "notes_on_the_results": {"notes": ["Elastic constants in GPa (atoms relaxed under strains of about 1%): C₁₁ = 101, C₁₂ = 16.0, C₄₄ = 22.7.", "A polycrystal, by Hill's mean: bulk modulus 44.2 GPa, shear modulus 29.2 GPa, Young's modulus 71.9 GPa, Poisson's ratio 0.23.", "Held at the hybrid's lattice and not its own, and with its atoms relaxed, r²SCAN gives a bulk modulus of 45.4 GPa and a shear modulus of 30.1 GPa."]}, "run_times": {"this_calculation": ["r²SCAN relaxation in a fixed cell for the elastic constants, 3 runs (2 atoms, 7×7×7 k-mesh, 1 step): 2 to 3 s each on 4 vCPUs (AMD EPYC), summing to 8 s.", "PBE0 relaxation in a fixed cell for the elastic constants, 2 runs (2 atoms, 5×5×5 k-mesh, 1 step): 7 s each on 16 vCPUs (AMD EPYC).", "r²SCAN single point for the elastic constants, 4 runs (2 atoms): from 1 s (5×5×5 k-mesh) to 2 s (7×7×7 k-mesh) on 4 vCPUs (AMD EPYC), summing to 6 s.", "Together these used 4.7 vCPU-minutes."]}}